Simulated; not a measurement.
{"molecule": "ReO3Br", "what": "How bromotrioxorhenium ionises, takes up an electron and breaks into ions, in the gas", "formula": "BrO3Re", "about": "Each species is calculated as one molecule in vacuum, in its lowest form found. Molecules are chosen to fill series, and some have never been made.", "series": ["The ions of ReO3X, in the gas", "The ions of ReOₙBr, in the gas", "Ions by the loss of O from ReO3X, in the gas", "Ions by the loss of O from ReOₙBr, in the gas", "Ions by the loss of X from ReO3X, in the gas", "Ions by the loss of Br from ReOₙBr, in the gas"], "method": {"program": "PySCF 2.15.1, with density fitting. Our own code converges most of its orbitals, by direct minimisation, moves the atoms, and does some of its sums in a faster order.", "structures": "Relaxed in ωB97X-D3(BJ) and def2-TZVP (def2-SVP on C and H past 12 atoms), with core potentials beyond Kr, and with diffuse s and p functions for an anion. Differences of its forces gave the harmonic vibrations. Hirshfeld's charges and spins rest on spherical, spin-restricted Hartree–Fock atoms in their ground configurations, with fractional fillings.", "search": "A neutral's shapes, conformers and spins were searched with the learned potential OrbMol-v2, and then with DFT. Each ion was relaxed in its likely spins, first in def2-SVP, from the neutral's structure, from forms that the potential proposed and, with up to 8 atoms, from stretched and bent ones. It's the lowest form that any start reached, even if its bonds changed. Other isomers weren't searched for, and may lie lower.", "energies": "Differences of single points on those structures, with all electrons and scalar relativity (X2C), in x2c-TZVPPall with diffuse s, p and d functions (on H, x2c-TZVPall with a diffuse s). Each electronic state is the lowest found in ωB97X-D3(BJ), and the other methods start from it. Open shells are unrestricted, and so is a singlet where that was found to lower it. The main method is ωB97M-V, whose VV10 term is added after convergence, and B2GP-PLYP is a double hybrid. Each species has the spin that is lowest in ωB97M-V, unless all three other functionals put another lower. PBE0, and r²SCAN more so, tend to spread a hole or an extra electron too widely, which makes such ions too stable. An anion counts only if it holds its electron, in ωB97M-V and at its own structure, since the energy of one that doesn't depends on the basis.", "CCSD(T)": "On BHandHLYP's determinant of the same state, in x2c-QZVPPall with diffuse s to f functions (on H, x2c-TZVPPall with diffuse s and p). The empty orbitals are cut to the natural ones with fillings over about 10⁻⁴, and MP2 adds the rest. The valence is correlated, with the outer core of groups 1 to 12 and the filled d shell of groups 13 and 14. It isn't extrapolated to a complete basis.", "shared_terms": "Every method's value includes the same spin–orbit shift, from two-component X2C with Boettger's screening, in a split-valence basis, with 30% exact and 70% non-collinear Slater exchange, whose spin part is scaled where a transition metal's spin would otherwise change. In tests that scaling itself lowered a state by up to 0.14 eV (2% of an ionisation energy), and which states had it isn't recorded. The shift can also miss much of a degenerate level's lowering, which matters most in small radicals of heavy metals. Adiabatic values and thresholds are for 0 K, with the same unscaled zero-point energies. Vertical ones have none. An affinity is positive where the anion lies below the neutral.", "neutrals_whose_search_was_refined_in_PBE0-D3(BJ)_in_dft": ["ReO3Br", "ReO3"]}, "checks_against_measurements": ["On 24 measured vertical ionisation energies of transition metals' compounds (d⁰ and d¹⁰ halides and oxides, metallocenes and two carbonyls), ωB97M-V is off by a mean of 0.22 eV (2.3%), which passes the limit of 5% that was set beforehand, as do its trends. It had no case like this one, so this counts as unchecked.", "On 23 measured adiabatic ionisation energies of transition metals' compounds (small oxides, carbonyls, Cp compounds and three monofluorides), ωB97M-V is off by a mean of 0.22 eV (2.9%), which passes the limit of 5% that was set beforehand, as do its trends. It had no case like this one, so this counts as unchecked.", "On 36 measured adiabatic electron affinities of transition metals' compounds (mostly oxides and carbonyls, with only two halides), ωB97M-V is off by a mean of 0.20 eV (9.8%), which passes the limit of 12% that was set beforehand, as do its trends. It had no case like this one, so this counts as unchecked.", "On 14 measured vertical detachment energies (two thirds of them of metal halides' closed-shell anions), ωB97M-V is off by a mean of 0.13 eV (2.7%), but that is too few to judge. It gave no value for 1 more. Its mean signed error is -2.0%, and its largest is 0.22 eV. Its differences between related molecules are 17% off, and 5 of the 5 that are clearly not zero have the right sign. The other methods' mean errors are PBE0-D3(BJ) 11.1% on 14, r²SCAN-D4 15.0% on 14, B2GP-PLYP-D3(BJ) 5.4% on 14, CCSD(T) 1.2% on 14.", "On 16 measured thresholds of dissociative ionisation (of halomethanes, three hydrides and three carbonyls), ωB97M-V is off by a mean of 0.25 eV (2.1%), which passes the limit of 3% that was set beforehand, as do its trends. It had no case like this one, so this counts as unchecked.", "Vertical affinities and the other thresholds have no check of their own."], "check_of_the_search": "120 of these molecules, of up to 25 atoms, were drawn at random and calculated again from other starts, with twice the search. Of 63 main-group ones, 59 kept their ionisation energies and adiabatic affinity within 0.05 eV (about 0.5% of an ionisation energy), and in 1 a value changed by over 0.2 eV or only one search found the ion. Of 57 with a transition metal, 54 kept their ionisation energies and adiabatic affinity within 0.05 eV (about 0.5% of an ionisation energy), and in none a value changed by over 0.2 eV or only one search found the ion.", "check_in_a_second_code": "Psi4 1.11 repeated ωB97M-V's single points for 56 small molecules drawn at random, from its own first guess and with no search for the electronic state. Of 99 adiabatic ionisation energies and affinities, 88 agree within 0.02 eV (about 0.2% of an ionisation energy, or 1% of an affinity), and 9 differ by over 0.1 eV. In 8 of those Psi4's total energies are the higher, as they would be if it stopped in a higher state. The median difference is 0.3 meV. ", "doubts": ["Some of these results are doubtful; see the notes after them."], "ionisation": {"vertical_ionisation_energy": {"eV": {"ωB97M-V": 11.94, "PBE0-D3(BJ)": 11.76, "r²SCAN-D4": 11.59, "B2GP-PLYP-D3(BJ)": 12.15, "CCSD(T)": 12.08}, "agreement": "They agree on its sign, and span 0.56 eV (5% of ωB97M-V's).", "of_which_eV": {"spin–orbit": -0.09}}, "adiabatic_ionisation_energy": {"eV": {"ωB97M-V": 11.82, "PBE0-D3(BJ)": 11.67, "r²SCAN-D4": 11.59, "B2GP-PLYP-D3(BJ)": 11.91, "CCSD(T)": 11.88}, "agreement": "They agree on its sign, and span 0.32 eV (3% of ωB97M-V's).", "of_which_eV": {"zero-point": -0.03, "spin–orbit": 0.0}}, "the_ion's_relaxation_from_the_neutral's_structure_in_ωB97M-V_eV": -0.18, "the_orbital_that_is_emptied_in_ωB97M-V": {"percent_on": {"Br 4p": 78, "O 2p": 21}, "rms_radius_Å": 1.8, "without_that_electron_it_is_a": "doublet"}}, "attachment": {"vertical_electron_affinity": {"eV": {"ωB97M-V": 1.75, "PBE0-D3(BJ)": 1.6, "r²SCAN-D4": 1.35, "B2GP-PLYP-D3(BJ)": 1.18, "CCSD(T)": 1.37}, "agreement": "They agree on its sign, and span 0.57 eV (33% of ωB97M-V's).", "of_which_eV": {"spin–orbit": 0.2}}, "adiabatic_electron_affinity": {"eV": {"ωB97M-V": 2.13, "PBE0-D3(BJ)": 1.97, "r²SCAN-D4": 1.82, "B2GP-PLYP-D3(BJ)": 1.71, "CCSD(T)": 1.91}, "agreement": "They agree on its sign, and span 0.42 eV (20% of ωB97M-V's).", "of_which_eV": {"zero-point": 0.04, "spin–orbit": 0.03}}, "anion's_vertical_detachment_energy": {"eV": {"ωB97M-V": 2.78, "PBE0-D3(BJ)": 2.61, "r²SCAN-D4": 2.37, "B2GP-PLYP-D3(BJ)": 2.09, "CCSD(T)": 2.31}, "agreement": "They agree on its sign, and span 0.69 eV (25% of ωB97M-V's).", "of_which_eV": {"spin–orbit": 0.06}}, "the_ion's_relaxation_from_the_neutral's_structure_in_ωB97M-V_eV": -0.51, "the_extra_electron's_orbital_in_the_relaxed_anion_in_ωB97M-V": {"percent_on": {"Re 5d": 48, "O 2p": 37, "Br 4p": 8, "beyond the free atoms' filled and partly filled shells": 4}, "rms_radius_Å": 1.6, "without_that_electron_it_is_a": "singlet"}}, "breaking": {"a_threshold_is": "The least energy that an electron has to bring, for two parts at rest in their lowest forms. An ion can appear later than that, since no barrier or rate of breaking is calculated, and attachment happens only at the molecule's resonances, which aren't calculated either. A negative threshold means that the step gives out energy. To break a bond into neutrals or an ion pair, an electron usually has to excite the molecule first, which can take several eV more than the energy given. Only the breaks that are listed were calculated, and another, such as one within a ligand or the loss of H2 or HX, may need less.", "breaks": [{"parts": [{"species": "ReO2Br", "name": "bromodioxorhenium", "spins": {"ReO2Br": "singlet", "ReO2Br⁺": "doublet", "ReO2Br⁻": "doublet"}, "in_ωB97M-V_eV": {"adiabatic ionisation energy": 9.75, "adiabatic electron affinity": 2.59}}, {"species": "O", "name": "oxygen atom", "spins": {"O": "triplet", "O⁺": "quartet", "O⁻": "doublet"}, "in_ωB97M-V_eV": {"adiabatic ionisation energy": 13.79, "adiabatic electron affinity": 1.47}}], "thresholds": [{"bond dissociation energy at 0 K": "ReO3Br → ReO2Br + O", "eV": {"ωB97M-V": 5.7, "PBE0-D3(BJ)": 5.96, "r²SCAN-D4": 6.42, "B2GP-PLYP-D3(BJ)": 6.18, "CCSD(T)": 5.92}, "agreement": "They agree on its sign, and span 0.72 eV (13% of ωB97M-V's).", "of_which_eV": {"zero-point": -0.11, "spin–orbit": -0.1}}, {"dissociative ionisation": "e⁻ + ReO3Br → ReO2Br⁺ + O + 2 e⁻", "eV": {"ωB97M-V": 15.45, "PBE0-D3(BJ)": 15.47, "r²SCAN-D4": 15.76, "B2GP-PLYP-D3(BJ)": 15.68, "CCSD(T)": 15.54}, "agreement": "They agree on its sign, and span 0.31 eV (2% of ωB97M-V's).", "of_which_eV": {"zero-point": -0.1, "spin–orbit": 0.01}, "dissociation_energy_of_ReO3Br⁺_into_these_in_ωB97M-V_eV": 3.63}, {"dissociative ionisation": "e⁻ + ReO3Br → ReO2Br + O⁺ + 2 e⁻", "eV": {"ωB97M-V": 19.49, "PBE0-D3(BJ)": 19.79, "r²SCAN-D4": 20.11, "B2GP-PLYP-D3(BJ)": 19.83, "CCSD(T)": 19.43}, "agreement": "They agree on its sign, and span 0.68 eV (3% of ωB97M-V's).", "of_which_eV": {"zero-point": -0.11, "spin–orbit": -0.1}, "dissociation_energy_of_ReO3Br⁺_into_these_in_ωB97M-V_eV": 7.67}, {"dissociative attachment": "e⁻ + ReO3Br → ReO2Br⁻ + O", "eV": {"ωB97M-V": 3.11, "PBE0-D3(BJ)": 3.46, "r²SCAN-D4": 4.0, "B2GP-PLYP-D3(BJ)": 3.85, "CCSD(T)": 3.48}, "agreement": "They agree on its sign, and span 0.89 eV (29% of ωB97M-V's).", "of_which_eV": {"zero-point": -0.13, "spin–orbit": 0.0}, "dissociation_energy_of_ReO3Br⁻_into_these_in_ωB97M-V_eV": 5.24}, {"dissociative attachment": "e⁻ + ReO3Br → ReO2Br + O⁻", "eV": {"ωB97M-V": 4.23, "PBE0-D3(BJ)": 4.6, "r²SCAN-D4": 4.93, "B2GP-PLYP-D3(BJ)": 4.81, "CCSD(T)": 4.53}, "agreement": "They agree on its sign, and span 0.70 eV (17% of ωB97M-V's).", "of_which_eV": {"zero-point": -0.11, "spin–orbit": -0.1}, "dissociation_energy_of_ReO3Br⁻_into_these_in_ωB97M-V_eV": 6.36}, {"ion pair": "e⁻ + ReO3Br → ReO2Br⁺ + O⁻ + e⁻", "eV": {"ωB97M-V": 13.98, "PBE0-D3(BJ)": 14.1, "r²SCAN-D4": 14.27, "B2GP-PLYP-D3(BJ)": 14.31, "CCSD(T)": 14.15}, "agreement": "They agree on its sign, and span 0.33 eV (2% of ωB97M-V's).", "of_which_eV": {"zero-point": -0.1, "spin–orbit": 0.01}}]}, {"parts": [{"species": "ReO3", "name": "rhenium trioxide", "spins": {"ReO3": "doublet", "ReO3⁺": "singlet", "ReO3⁻": "singlet"}, "in_ωB97M-V_eV": {"adiabatic ionisation energy": 10.75, "adiabatic electron affinity": 3.61}}, {"species": "Br", "name": "bromine atom", "spins": {"Br": "doublet", "Br⁺": "triplet", "Br⁻": "singlet"}, "in_ωB97M-V_eV": {"adiabatic ionisation energy": 11.71, "adiabatic electron affinity": 3.23}}], "thresholds": [{"bond dissociation energy at 0 K": "ReO3Br → ReO3 + Br", "eV": {"ωB97M-V": 3.4, "PBE0-D3(BJ)": 3.65, "r²SCAN-D4": 3.81, "B2GP-PLYP-D3(BJ)": 3.83, "CCSD(T)": 3.56}, "agreement": "They agree on its sign, and span 0.43 eV (13% of ωB97M-V's).", "of_which_eV": {"zero-point": -0.06, "spin–orbit": -0.12}}, {"dissociative ionisation": "e⁻ + ReO3Br → ReO3⁺ + Br + 2 e⁻", "eV": {"ωB97M-V": 14.15, "PBE0-D3(BJ)": 14.24, "r²SCAN-D4": 14.28, "B2GP-PLYP-D3(BJ)": 14.04, "CCSD(T)": 13.96}, "agreement": "They agree on its sign, and span 0.32 eV (2% of ωB97M-V's).", "of_which_eV": {"zero-point": -0.03, "spin–orbit": -0.15}, "dissociation_energy_of_ReO3Br⁺_into_these_in_ωB97M-V_eV": 2.33}, {"dissociative ionisation": "e⁻ + ReO3Br → ReO3 + Br⁺ + 2 e⁻", "eV": {"ωB97M-V": 15.11, "PBE0-D3(BJ)": 15.4, "r²SCAN-D4": 15.62, "B2GP-PLYP-D3(BJ)": 15.5, "CCSD(T)": 15.24}, "agreement": "They agree on its sign, and span 0.51 eV (3% of ωB97M-V's).", "of_which_eV": {"zero-point": -0.06, "spin–orbit": -0.17}, "dissociation_energy_of_ReO3Br⁺_into_these_in_ωB97M-V_eV": 3.29}, {"dissociative attachment": "e⁻ + ReO3Br → ReO3⁻ + Br", "eV": {"ωB97M-V": -0.21, "PBE0-D3(BJ)": 0.26, "r²SCAN-D4": 0.58, "B2GP-PLYP-D3(BJ)": 0.45, "CCSD(T)": 0.06}, "agreement": "They disagree on its sign, and span 0.79 eV (376% of ωB97M-V's).", "of_which_eV": {"zero-point": -0.07, "spin–orbit": -0.13}, "dissociation_energy_of_ReO3Br⁻_into_these_in_ωB97M-V_eV": 1.92}, {"dissociative attachment": "e⁻ + ReO3Br → ReO3 + Br⁻", "eV": {"ωB97M-V": 0.17, "PBE0-D3(BJ)": 0.39, "r²SCAN-D4": 0.48, "B2GP-PLYP-D3(BJ)": 0.6, "CCSD(T)": 0.3}, "agreement": "They agree on its sign, and span 0.43 eV (253% of ωB97M-V's).", "of_which_eV": {"zero-point": -0.06, "spin–orbit": 0.03}, "dissociation_energy_of_ReO3Br⁻_into_these_in_ωB97M-V_eV": 2.3}, {"ion pair": "e⁻ + ReO3Br → ReO3⁺ + Br⁻ + e⁻", "eV": {"ωB97M-V": 10.92, "PBE0-D3(BJ)": 10.98, "r²SCAN-D4": 10.95, "B2GP-PLYP-D3(BJ)": 10.81, "CCSD(T)": 10.7}, "agreement": "They agree on its sign, and span 0.28 eV (3% of ωB97M-V's).", "of_which_eV": {"zero-point": -0.03, "spin–orbit": 0.01}}]}], "notes": ["In ωB97M-V the lowest dissociative ionisation here is e⁻ + ReO3Br → ReO3⁺ + Br + 2 e⁻, at 14.15 eV. It's the lowest in the other methods too.", "In ωB97M-V the lowest dissociative attachment here is e⁻ + ReO3Br → ReO3⁻ + Br, at -0.21 eV. Another is lower in r²SCAN-D4."]}, "structures": [{"species": "ReO3Br", "spin": "singlet", "in_ωB97X-D3(BJ)": {"parts": [{"part": "Re", "count": 1, "Hirshfeld_charge_e": 0.83}, {"part": "O", "count": 3, "distances_Å": {"Re–O": 1.686}, "Hirshfeld_charge_e": -0.27}, {"part": "Br", "count": 1, "distances_Å": {"Re–Br": 2.372}, "Hirshfeld_charge_e": -0.03}], "angles_degrees": {"Br–Re–O": [109], "O–Re–O": [110]}, "zero_point_energy_eV": 0.303, "harmonic_wavenumbers_cm⁻¹": "177 178 264 350 357 358 1047 1048 1102", "atoms_Å": "Re 0.000 0.000 0.000; O 0.460 -1.619 0.097; O 0.104 0.531 -1.597; O 1.000 0.939 0.980; Br -2.241 0.216 0.747"}}, {"species": "ReO3Br⁺", "spin": "doublet", "⟨S²⟩_in_ωB97M-V": 0.77, "starts_relaxed": {"by the learned potential": 22, "by DFT": 10}, "in_ωB97X-D3(BJ)": {"parts": [{"part": "Re", "count": 1, "Hirshfeld_charge_e": 0.99, "Hirshfeld_spin": -0.06}, {"part": "O", "count": 2, "distances_Å": {"Re–O": 1.66}, "Hirshfeld_charge_e": -0.11, "Hirshfeld_spin": 0.1}, {"part": "O", "count": 1, "distances_Å": {"Re–O": 1.835}, "Hirshfeld_charge_e": 0.01, "Hirshfeld_spin": 0.89}, {"part": "Br", "count": 1, "distances_Å": {"Re–Br": 2.302}, "Hirshfeld_charge_e": 0.22, "Hirshfeld_spin": -0.02}], "angles_degrees": {"Br–Re–O": [110, 113], "O–Re–O": [107, 110]}, "zero_point_energy_eV": 0.268, "harmonic_wavenumbers_cm⁻¹": "147 165 188 248 328 378 721 1023 1121", "atoms_Å": "Re 0.000 0.000 0.000; O 0.486 -1.587 0.051; O 0.177 0.568 -1.736; O 1.025 0.923 0.924; Br -2.154 0.189 0.789"}}, {"species": "ReO3Br⁻", "spin": "doublet", "⟨S²⟩_in_ωB97M-V": 0.76, "starts_relaxed": {"by the learned potential": 22, "by DFT": 9}, "in_ωB97X-D3(BJ)": {"parts": [{"part": "Re", "count": 1, "Hirshfeld_charge_e": 0.56, "Hirshfeld_spin": 0.59}, {"part": "O", "count": 2, "distances_Å": {"Re–O": 1.716}, "Hirshfeld_charge_e": -0.4, "Hirshfeld_spin": 0.0}, {"part": "O", "count": 1, "distances_Å": {"Re–O": 1.76}, "Hirshfeld_charge_e": -0.44, "Hirshfeld_spin": 0.33}, {"part": "Br", "count": 1, "distances_Å": {"Re–Br": 2.485}, "Hirshfeld_charge_e": -0.3, "Hirshfeld_spin": 0.07}], "angles_degrees": {"Br–Re–O": [91, 113], "O–Re–O": [110, 116]}, "zero_point_energy_eV": 0.261, "harmonic_wavenumbers_cm⁻¹": "84 153 215 271 275 324 912 957 1017", "atoms_Å": "Re 0.000 0.000 0.000; O 0.534 -1.615 0.230; O 0.132 0.630 -1.591; O 0.802 1.072 1.142; Br -2.205 0.455 1.052"}}], "notes_on_the_results": {"doubts": ["ωB97M-V is 0.47 eV from CCSD(T) for the anion's vertical detachment energy (and over 0.35 eV for the vertical electron affinity and 1 threshold), so the main value is unsure.", "CCSD(T) is unsure, since its triples move it by 0.72 eV for e⁻ + ReO3Br → ReO2Br⁻ + O (and over 0.6 eV for 2 more thresholds).", "In the reference determinant of B2GP-PLYP-D3(BJ), ReO3Br⁺ at the neutral's structure is a mixture of spins (⟨S²⟩ is 0.97, against 0.75 for a pure doublet), which makes B2GP-PLYP-D3(BJ) less sure."]}, "run_times": ["ωB97X-D3(BJ) relaxations of a neutral species, with its vibrations, and its single points in four functionals and with spin–orbit coupling, and its ions at that structure, its Hartree–Fock orbitals and its dipole in small fields, in PySCF (5 atoms): 523 s on 8 vCPUs (AMD EPYC).", "CCSD(T) in a quadruple-zeta basis, in PySCF, 18 runs (4 to 5 atoms): 87 to 1,173 s each on 16 vCPUs (AMD EPYC, Intel Xeon).", "search over the ions' shapes, conformers and spins, with the learned potential OrbMol-v2, 3 runs (4 to 5 atoms): 25 to 27 s each on 4 vCPUs (AMD EPYC).", "ωB97X-D3(BJ) relaxations of a cation, with its vibrations, and its single points in four functionals and with spin–orbit coupling, in PySCF (5 atoms): 885 s on 8 vCPUs (AMD EPYC).", "ωB97X-D3(BJ) relaxations of an anion, with its vibrations, and its single points in four functionals and with spin–orbit coupling, in PySCF (5 atoms): 785 s on 8 vCPUs (AMD EPYC).", "search over shapes, conformers and spins, with the learned potential OrbMol-v2 (4 atoms): 25 s on 4 vCPUs (AMD EPYC).", "ωB97X-D3(BJ) relaxations of a neutral species, with its vibrations, and its single points in four functionals and with spin–orbit coupling, and its ions at that structure, its Hartree–Fock orbitals and its dipole in small fields, in PySCF, 4 runs (1 to 4 atoms): 18 to 757 s each on 4 vCPUs (AMD EPYC).", "ωB97X-D3(BJ) relaxations of a cation, with its vibrations, and its single points in four functionals and with spin–orbit coupling, in PySCF, 4 runs (1 to 4 atoms): 7 to 728 s each on 4 vCPUs (AMD EPYC).", "ωB97X-D3(BJ) relaxations of an anion, with its vibrations, and its single points in four functionals and with spin–orbit coupling, in PySCF, 4 runs (1 to 4 atoms): 10 to 815 s each on 4 vCPUs (AMD EPYC).", "CCSD(T) in a quadruple-zeta basis, in PySCF, 6 runs (1 atoms): 5 to 16 s each on 4 vCPUs (AMD EPYC)."]}